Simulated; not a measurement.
{"material": "amorphous Ta₈₃Hf₁₁Ti₆ oxide", "family": "amorphous high-κ oxides", "design": {"base": "Ta", "second": "Hf", "second_percent": 11, "third": "Ti", "third_percent": 6, "fourth": null, "fourth_percent": 0, "nitrogen": 0}, "nominal_atomic_percent": {"Hf": 3.22, "O": 70.72, "Ta": 24.3, "Ti": 1.76}, "method": "One cell of this glass, which learned potentials quenched from the melt and DFT then relaxed. One cell's values scatter about the glass's. Springs kept the hot anions from pairing. So fast a quench leaves more disorder than a real glass has, and the composition may really crystallise or unmix. VASP then calculated the cells in r²SCAN+rVV10 at one k-point, without spin. A cell counts as relaxed if no force is over 0.15 eV/Å. A learned potential proposes how the ions follow a strain or a field, and directions in which it slides are pinned. That can leave one cell's modulus a fifth too high. The moduli are Voigt's averages, an upper bound. Neighbours are counted within 1.32 times the cation's usual distance to its three nearest anions, and their means are over the cations. The mean bond length averages each kind of bond's median. The formation energy is from the elements' crystals and molecules, whose runs had their own cutoff and k-meshes, with no correction. The electrons' responses are plain r²SCAN's. The spectrum is of independent electrons on a finer mesh, with the empty bands raised by HSE06's shift. Tauc's line is fitted where α is 30,000 to 200,000 per cm, and no gap is given where it ends well below the cells' lowest transitions. The index is at 633 nm, from ε∞ in a finite field, with that spectrum's dispersion.", "check_against_measurements": {"summary": "Against measurements on dense films and bulk glasses of oxides and oxynitrides, this method's mean error, and its root-mean-square error in a change, were: density 1% low and 5% (45 cases); Young's modulus 18% low and 21% (29 cases); index 1% high and 3% (34 cases); dielectric constant κ 3% low and 37% (76 cases); Tauc gap 13% low and 23% (31 cases, and 1 with no value). Over amorphous materials of all sorts, they were 1% high and 2% for 50 bond lengths, and 1% high and 13% for 53 coordination numbers. No formation energy or thermal conductivity was compared.", "properties": {"density": {"bar": "met", "least_change_taken_as_resolved": "12%"}, "Young's modulus": {"bar": "missed, with an error in a change of 21% (23% among films), against a bar of 11% and 64% for predicting no change", "least_change_taken_as_resolved": "26%"}, "refractive index": {"bar": "missed, with an error in a change of 4.1% among films, against a bar of 3.5% and 19% for predicting no change", "least_change_taken_as_resolved": "7%"}, "dielectric constant κ": {"bar": "missed, with an error in a change of 37% (45% among films), against a bar of 15% and 90% for predicting no change", "least_change_taken_as_resolved": "57%"}, "Tauc gap": {"bar": "missed, with an error in a change of 23%, against a bar of 9% and 39% for predicting no change", "least_change_taken_as_resolved": "26%"}, "mean bond length": {"bar": "missed, with an error in a change of 2.7% among films, against a bar of 2% and 22% for predicting no change", "least_change_taken_as_resolved": "4%"}, "mean coordination number": {"bar": "missed, with an error in a change of 13% (15% among films), against a bar of 10% and 69% for predicting no change", "least_change_taken_as_resolved": "17%"}}}, "atoms_in_the_cell": {"Hf": 4, "O": 70, "Ta": 24, "Ti": 1}, "density_g_per_cm3": 7.236, "youngs_modulus_gpa": 77.111, "mean_coordination": 5.517, "mean_bond_length_angstrom": 1.961, "formation_energy_ev_per_atom": -3.105, "static_dielectric_constant": 16.569, "refractive_index": 2.054, "tauc_gap_ev": 4.615, "bulk_modulus_gpa": 50.163, "shear_modulus_gpa": 30.998, "electronic_dielectric_constant": 4.057, "hse06_gap_between_levels_at_gamma_ev": 4.799, "failures": [], "structure_from_the_learned_potential": {"cubic_cell_side_angstrom": 11.319, "positions_angstrom": {"Hf": [[4.053, 6.825, 9.621], [10.933, 8.37, 2.12], [6.864, 3.222, 7.63], [8.922, 10.545, 3.224]], "O": [[7.569, 8.969, 3.545], [3.046, 7.804, 4.599], [0.897, 2.406, 4.426], [10.671, 9.221, 6.855], [10.311, 3.466, 2.054], [9.745, 0.72, 1.747], [10.63, 9.634, 3.558], [4.555, 5.212, 4.505], [6.711, 4.21, 9.474], [4.409, 9.591, 6.45], [10.892, 6.565, 7.546], [1.02, 7.04, 2.984], [3.986, 6.965, 7.472], [1.118, 0.866, 2.1], [11.026, 3.946, 6.89], [5.611, 7.469, 5.608], [7.888, 7.544, 11.031], [1.209, 9.517, 8.833], [1.49, 9.031, 1.496], [9.19, 9.297, 1.481], [8.828, 0.022, 7.916], [1.83, 9.791, 5.71], [2.151, 5.472, 5.85], [2.181, 0.457, 7.611], [1.107, 2.546, 0.123], [11.049, 0.559, 6.495], [7.31, 0.814, 2.792], [4.073, 1.422, 2.411], [0.12, 4.893, 4.179], [1.161, 5.134, 0.99], [2.411, 2.857, 9.299], [2.732, 5.392, 9.521], [9.994, 6.527, 2.064], [7.514, 8.439, 6.782], [9.891, 2.12, 10.701], [0.32, 10.964, 10.988], [8.629, 4.948, 10.88], [6.114, 10.865, 10.827], [3.026, 10.453, 10.946], [11.018, 8.313, 11.181], [7.102, 6.13, 3.837], [9.188, 8.727, 8.989], [9.459, 1.291, 4.167], [3.73, 6.583, 2.027], [2.452, 2.96, 6.447], [5.653, 2.557, 4.6], [8.498, 10.549, 5.261], [6.157, 7.024, 8.639], [2.713, 3.628, 3.079], [8.712, 10.685, 10.655], [2.881, 0.54, 4.617], [0.075, 4.677, 9.776], [4.369, 0.773, 8.951], [7.224, 1.761, 9.397], [7.859, 1.982, 6.429], [6.785, 4.619, 6.188], [3.511, 4.059, 0.395], [2.612, 7.794, 10.689], [5.638, 4.143, 2.409], [4.956, 2.788, 7.511], [4.41, 8.829, 9.087], [7.798, 2.678, 0.965], [8.031, 3.579, 3.727], [5.46, 6.16, 10.891], [8.95, 3.515, 8.508], [9.174, 7.22, 5.435], [3.534, 9.602, 3.071], [6.3, 10.186, 8.335], [5.298, 10.936, 4.506], [8.656, 6.17, 8.475]], "Ta": [[5.572, 1.087, 3.493], [3.928, 4.648, 2.072], [5.625, 8.51, 7.386], [9.182, 0.701, 6.077], [1.494, 9.288, 10.672], [8.303, 3.133, 10.519], [1.808, 4.178, 10.639], [11.19, 5.172, 2.358], [9.514, 7.849, 7.281], [8.828, 2.332, 2.591], [1.032, 3.906, 5.589], [7.148, 6.056, 9.998], [4.585, 10.562, 9.893], [3.244, 2.037, 7.906], [6.414, 4.411, 4.36], [11.205, 1.185, 0.527], [7.587, 11.238, 9.273], [0.882, 10.469, 7.098], [2.655, 7.984, 2.654], [9.193, 8.854, 10.884], [7.451, 7.686, 4.828], [10.229, 4.929, 8.368], [3.728, 6.447, 5.666], [2.258, 1.678, 3.281]], "Ti": [[3.544, 10.12, 4.872]]}}, "structure_relaxed_by_dft": {"cubic_cell_side_angstrom": 11.262, "positions_angstrom": {"Hf": [[3.985, 6.745, 9.549], [10.85, 8.32, 2.098], [6.841, 3.159, 7.595], [8.836, 10.506, 3.219]], "O": [[7.519, 8.916, 3.527], [3.05, 7.838, 4.522], [1.021, 2.352, 4.46], [10.593, 9.255, 6.956], [10.219, 3.45, 2.004], [9.654, 0.7, 1.728], [10.535, 9.569, 3.541], [4.504, 5.188, 4.449], [6.634, 4.13, 9.436], [4.244, 9.497, 6.452], [10.815, 6.663, 7.688], [1.006, 7.037, 2.978], [3.899, 6.927, 7.418], [1.086, 0.787, 2.157], [10.942, 4.037, 6.871], [5.551, 7.444, 5.575], [7.811, 7.466, 11.003], [1.31, 9.516, 8.734], [1.415, 8.99, 1.426], [9.076, 9.254, 1.482], [8.888, 0.102, 7.831], [1.743, 9.894, 5.455], [2.1, 5.498, 5.745], [2.366, 0.37, 7.46], [1.117, 2.557, 0.276], [11.091, 0.652, 6.486], [7.204, 0.837, 2.863], [4.094, 1.436, 2.258], [0.123, 4.806, 4.127], [1.203, 5.128, 0.983], [2.248, 2.709, 9.297], [2.752, 5.243, 9.366], [9.924, 6.487, 2.022], [7.407, 8.439, 6.746], [9.88, 2.113, 10.638], [0.435, 10.943, 10.91], [8.572, 4.889, 10.799], [6.266, 10.61, 10.795], [3.128, 10.237, 10.968], [10.89, 8.296, 11.015], [7.095, 6.072, 3.871], [8.714, 8.925, 8.932], [9.475, 1.295, 4.108], [3.73, 6.58, 1.98], [2.422, 3.031, 6.568], [5.583, 2.507, 4.584], [8.485, 10.515, 5.255], [6.066, 6.944, 8.59], [2.707, 3.614, 2.991], [8.865, 10.733, 10.639], [3.231, 0.679, 4.535], [0.071, 4.656, 9.781], [4.304, 0.887, 9.246], [7.274, 1.641, 9.32], [7.888, 2.024, 6.338], [6.655, 4.589, 6.203], [3.538, 4.011, 0.329], [2.507, 7.639, 10.608], [5.643, 4.145, 2.389], [4.976, 2.585, 7.448], [4.367, 8.763, 9.07], [7.706, 2.624, 0.935], [7.989, 3.545, 3.751], [5.373, 6.101, 10.861], [8.886, 3.54, 8.445], [9.134, 7.236, 5.514], [3.471, 9.623, 2.962], [6.179, 10.204, 8.26], [5.38, 10.653, 4.467], [8.567, 6.223, 8.48]], "Ta": [[5.419, 0.991, 3.533], [3.94, 4.645, 2.0], [5.53, 8.475, 7.381], [9.213, 0.756, 5.998], [1.527, 9.243, 10.577], [8.254, 3.055, 10.434], [1.817, 4.114, 10.57], [11.135, 5.131, 2.314], [9.378, 7.889, 7.334], [8.732, 2.321, 2.551], [1.038, 3.902, 5.598], [7.069, 5.996, 9.976], [4.68, 10.493, 9.898], [3.249, 1.968, 7.932], [6.351, 4.348, 4.355], [11.159, 1.168, 0.556], [7.702, 11.035, 9.185], [0.918, 10.439, 6.984], [2.632, 7.975, 2.574], [9.082, 8.834, 10.871], [7.399, 7.651, 4.827], [10.166, 4.966, 8.385], [3.696, 6.455, 5.594], [2.303, 1.682, 3.208]], "Ti": [[3.58, 10.052, 4.801]]}}, "run_times": ["melt and quench on the learned potential PET-MAD-S 1.6 (with VASP's single points, to correct its pressure), 6 runs (99 atoms): 5,503 to 7,872 s each on 4 vCPUs (AMD EPYC).", "r²SCAN+rVV10 relaxation in VASP, 6 runs (99 atoms): 983 to 4,761 s each on 16 vCPUs (AMD EPYC, Intel Xeon).", "r²SCAN response to a field in VASP, 4 runs (99 atoms): 1,468 to 2,932 s each on 16 vCPUs (AMD EPYC, Intel Xeon).", "r²SCAN+rVV10 force constants in VASP, 4 runs (99 atoms): 444 to 911 s each on 16 vCPUs (AMD EPYC, Intel Xeon).", "r²SCAN+rVV10 elastic constants in VASP, 5 runs (99 atoms): 909 to 1,899 s each on 16 vCPUs (AMD EPYC, Intel Xeon).", "HSE06 levels in VASP, 4 runs (99 atoms): 170 to 355 s each on 16 vCPUs (AMD EPYC, Intel Xeon).", "r²SCAN optical spectrum in VASP, 4 runs (99 atoms): 588 to 1,003 s each on 16 vCPUs (AMD EPYC, Intel Xeon).", "r²SCAN+rVV10 elastic constants in VASP, with no result: 1,108 s on 16 vCPUs (Intel Xeon)."]}